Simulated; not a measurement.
{"formula": "C14H18N2O3S", "space_group": "P-1", "property": "relaxed structure and formation energy", "method": {"name": "r²SCAN+rVV10", "program": "dft", "known_error": "On molecular and organic crystals with hydrogen in our tests, none with a Hubbard U, it put 14 formation energies 0.1 eV per atom below their measured enthalpies, and made volumes 5% too small, on average. Its competing phases and elements may have used any of our builds. Put on one zero, their energies agreed within 0.13 meV per atom in nine of ten, but about one magnetic run in fifty ended in another state."}, "notes": ["The hull is built from a list of measured and predicted phases of these elements, in the same method. Most of those were relaxed by a learned potential and then loosely by DFT, which in a few left the potential's cell as it was.", "The formation energy leaves out zero-point energy, which matters with so much hydrogen, and in our tests those of compounds rich in N–H bonds lay 0.06 to 0.19 eV per atom below their measured enthalpies.", "The cohesive energy is relative to free atoms, and not to free molecules.", "An organic compound can lie far above the hull and still keep, since its bonds change only over high barriers.", "The groups are judged by their atoms' distances, and leave out bonds to metals.", "A label such as C1 counts that element's sites, in the structure's order.", "The formation energy is relative to graphite, H₂ molecules, O₂ molecules, N₂ molecules and orthorhombic S₈.", "Our list of phases has no other structure of this formula, so none was compared.", "In a crystal of molecules, the gap in r²SCAN+rVV10 was typically 35 to 45% narrower than by G₀W₀ in our tests."], "caution": "Some of these results are doubtful; see the notes after them.", "values": {"formation_energy_eV_per_atom": -0.245, "energy_above_hull_meV_per_atom": 151, "cohesive_energy_eV_per_atom": 4.75, "band_gap_eV": 2.75, "gap_is_direct": true, "least_direct_gap_eV": 2.75, "density_g_per_cm3": 1.38, "volume_Å3_per_atom": 9.35, "magnetic_order": "none", "covalent_groups_of_non_metals_per_formula_unit": {"C14H18N2O3S": 1}, "dimensions_of_bonding": 0, "is_polar": false, "nearest_neighbours_Å": {"H–N": 1.02, "C–H": 1.08, "C–O": 1.22, "C–N": 1.35, "C–C": 1.38, "C–S": 1.67}, "neighbours": {"C1 and C4": "2 H at 1.09 to 1.10 Å (105 to 106° apart) and 2 C at 1.50 to 1.52 Å (C–C–C 110 to 114°)", "C2": "2 O at 1.22 and 1.33 Å (124° apart) and 1 C at 1.48 Å", "C3": "1 O at 1.22 Å, 1 N at 1.38 Å and 1 C at 1.50 Å", "C5": "3 C (2 at 1.40 and 1 at 1.48 Å)", "C6": "2 H at 1.09 Å (107° apart), 1 O at 1.45 Å and 1 C at 1.50 Å (O–C–C 108°)", "C7 and C10": "3 H at 1.09 Å and 1 C at 1.50 to 1.52 Å", "C8, C9, C12 and C13": "1 H at 1.08 Å and 2 C at 1.38 to 1.40 Å (C–C–C 120 to 121°)", "C11": "2 N at 1.35 and 1.39 Å (115° apart) and 1 S at 1.67 Å", "C14": "1 N at 1.40 Å and 2 C at 1.40 Å", "H1, H2, H3, H4, H5, H7, H8, H9, H10, H11, H12, H14, H15, H16, H17 and H18": "1 C at 1.08 to 1.10 Å", "H6 and H13": "1 N at 1.02 to 1.03 Å, facing 1 O at 1.77 to 1.99 Å (N–H···O 140 to 159°)", "O1 and O3": "1 C at 1.22 Å", "O2": "2 C at 1.33 and 1.45 Å (116° apart)", "N1 and N2": "1 H at 1.02 to 1.03 Å and 2 C at 1.35 to 1.40 Å (C–N–C 129°)", "S": "1 C at 1.67 Å"}, "lowest_mixture_of_other_formulas": [{"formula": "C", "share_of_atoms": 0.342}, {"formula": "(NH4)2S", "space_group": "Fm-3m", "share_of_atoms": 0.289, "formation_energy_eV_per_atom": -0.377, "structure_is_from": "OQMD"}, {"formula": "H2O", "space_group": "R-3", "share_of_atoms": 0.237, "formation_energy_eV_per_atom": -1.067, "structure_is_from": "the Materials Project"}, {"formula": "CH4", "space_group": "I-43m", "share_of_atoms": 0.132, "formation_energy_eV_per_atom": -0.258, "structure_is_from": "the Materials Project"}], "energy_above_that_mixture_meV_per_atom": 151}, "structure": {"cell": {"a": 8.192, "b": 9.231, "c": 10.967, "alpha": 111.65, "beta": 106.3, "gamma": 98.25}, "sites": [["C", "2i", 0.018, 0.2539, 0.2134], ["C", "2i", 0.0192, 0.268, 0.8274], ["C", "2i", 0.123, 0.9013, 0.8401], ["C", "2i", 0.0928, 0.3489, 0.3724], ["C", "2i", 0.1684, 0.4086, 0.8696], ["C", "2i", 0.2132, 0.9471, 0.3634], ["C", "2i", 0.2294, 0.5068, 0.4163], ["C", "2i", 0.2501, 0.5189, 1.0112], ["C", "2i", 0.2299, 0.434, 0.7705], ["C", "2i", 0.2688, 0.0317, 0.5209], ["C", "2i", 0.3637, 0.1, 0.0661], ["C", "2i", 0.3869, 0.6537, 0.052], ["C", "2i", 0.3693, 0.5664, 0.8108], ["C", "2i", 0.4471, 0.6795, 0.9521], ["H", "2i", -0.0155, 0.3729, 0.4098], ["H", "2i", 0.0354, 0.6719, 0.8372], ["H", "2i", 0.124, 0.2227, 0.1746], ["H", "2i", 0.171, 0.5817, 0.369], ["H", "2i", 0.1741, 0.0247, 0.3128], ["H", "2i", 0.182, 0.9038, 0.036], ["H", "2i", 0.161, 0.0713, 0.5511], ["H", "2i", 0.1524, 0.275, 0.4204], ["H", "2i", 0.2036, 0.4981, 0.0882], ["H", "2i", 0.1687, 0.3481, 0.6608], ["H", "2i", 0.3174, 0.9032, 0.3301], ["H", "2i", 0.2828, 0.5791, 0.5301], ["H", "2i", 0.3395, 0.1286, 0.8914], ["H", "2i", 0.3403, 0.4822, 0.3827], ["H", "2i", 0.3089, 0.9531, 0.5706], ["H", "2i", 0.3806, 0.1384, 0.5615], ["H", "2i", 0.4484, 0.7414, 0.1615], ["H", "2i", 0.4188, 0.5827, 0.7342], ["O", "2i", 0.026, 0.7721, 0.0901], ["O", "2i", 0.0629, 0.8089, 0.3121], ["O", "2i", 0.1509, 0.9661, 0.7658], ["N", "2i", 0.2185, 0.9654, 0.9832], ["N", "2i", 0.4117, 0.1837, -0.0023], ["S", "2i", 0.4627, 0.1374, 0.2339]], "relaxed_in": "r²SCAN+rVV10", "before_relaxation": {"source": "a measured one from the Crystallography Open Database", "space_group": "P-1", "cell": {"a": 7.982, "b": 9.884, "c": 11.076, "alpha": 114.47, "beta": 101.16, "gamma": 102.28}, "sites": [["C", "2i", 0.0214, 0.2788, 0.2028], ["C", "2i", 0.0235, 0.2709, 0.8091], ["C", "2i", 0.104, 0.886, 0.8543], ["C", "2i", 0.1213, 0.3597, 0.3574], ["C", "2i", 0.1825, 0.4097, 0.8522], ["C", "2i", 0.2035, 0.9541, 0.3819], ["C", "2i", 0.2318, 0.5301, 0.4103], ["C", "2i", 0.2553, 0.5223, 0.9928], ["C", "2i", 0.258, 0.4319, 0.7556], ["C", "2i", 0.2809, 0.0148, 0.5356], ["C", "2i", 0.3536, 0.0895, 0.0724], ["C", "2i", 0.3975, 0.6572, 0.036], ["C", "2i", 0.4027, 0.5659, 0.7984], ["C", "2i", 0.4703, 0.68, 0.9386], ["H", "2i", 0.0333, 0.3558, 0.4088], ["H", "2i", 0.0497, 0.6574, 0.8162], ["H", "2i", 0.111, 0.2755, 0.152], ["H", "2i", 0.1512, 0.5873, 0.3939], ["H", "2i", 0.1674, 0.0352, 0.3632], ["H", "2i", 0.186, 0.8993, 0.0294], ["H", "2i", 0.1882, 0.0369, 0.5802], ["H", "2i", 0.2027, 0.3029, 0.3762], ["H", "2i", 0.2068, 0.5063, 0.0595], ["H", "2i", 0.2102, 0.3547, 0.6598], ["H", "2i", 0.2942, 0.9265, 0.335], ["H", "2i", 0.2954, 0.5787, 0.5107], ["H", "2i", 0.318, 0.1327, 0.9292], ["H", "2i", 0.32, 0.5343, 0.3604], ["H", "2i", 0.3218, 0.9356, 0.5525], ["H", "2i", 0.3836, 0.1116, 0.5751], ["H", "2i", 0.4455, 0.7341, 0.1319], ["H", "2i", 0.4552, 0.5797, 0.7325], ["O", "2i", 0.0368, 0.7592, 0.1093], ["O", "2i", 0.0464, 0.815, 0.3296], ["O", "2i", 0.1171, 0.9553, 0.7857], ["N", "2i", 0.2068, 0.9525, 0.9934], ["N", "2i", 0.3825, 0.1811, 0.0114], ["S", "2i", 0.4779, 0.1233, 0.2272]]}}, "measured": ["The calculation began from the structure of COD 2218739 (Saeed et al., Acta Crystallographica E, 2008, doi:10.1107/S1600536808017868)."], "notes_on_the_results": {"notes": ["DFT reaches this structure both by itself and after a learned potential has taken the relaxation's first steps. No distortion of lower symmetry was looked for, except any that an order of spins or orbitals brings, so the crystal may be unstable against one.", "The crystal's relaxation moved far from the starting structure.", "Its cell's b ends 7% shorter than in the measured structure from which it began. The calculation leaves out thermal and zero-point expansion.", "The strongest bonds, judged by their lengths, form separate C₁₄H₁₈O₃N₂S groups, and the shortest contact between those is H–O at 1.99 Å. Between atoms other than H it is O–N at 2.97 Å.", "No moments survive from a start with parallel spins.", "The band gap is direct, at Γ. The valence bands are as high at the zone-boundary point k = (0.5, −0.5, 0), to within 0.01 eV. Here k is in the reciprocal axes of the conventional cell."]}, "run_times": {"relaxation_and_ground_state": ["The learned potential PET-MAD, first guess at the structure, which DFT may not use (76 atoms): 58 s on 4 vCPUs (AMD EPYC).", "r²SCAN+rVV10 single point, 2 runs (76 atoms, 12 k-points, spin-polarised): 10 to 22 s each on 16 vCPUs.", "r²SCAN+rVV10 relaxation, 6 runs (76 atoms): from 13 s (18 k-points, 2 steps) to 80 s (12 k-points, 24 steps) on 16 vCPUs, summing to 4.5 min.", "r²SCAN+rVV10 single point with band energies, 2 runs (76 atoms, 18 k-points): 22 s (bands at 15 k-points) and 56 s (bands at 77 k-points) on 16 vCPUs (Intel Xeon).", "Together these used 1.7 vCPU-hours."]}}